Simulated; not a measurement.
{"compound": "Ti(C16H34N2O2)(OiPr)2", "formula": "C22H48N2O4Ti", "g_per_mol": 452.5, "ligands_with_charges_guessed_from_their_bond_lengths": {"C16H34N2O2": "CN(CCN(C)CC([O-])C(C)(C)C)CC([O-])C(C)(C)C, bound by 2 N and 2 O", "OiPr": "CC(C)[O-], bound by 1 O"}, "crystal": "The start is a measured structure (at 120 K, Day et al., 2007, doi:10.1039/b608680b; COD 7052059). As it's used here, it's in P-1 and is made of molecules, with 2 C22H48N2O4Ti in a primitive cell.", "method": "Plane-wave PAW DFT in VASP 6.6.1, at 520 eV, without spin–orbit coupling. rev-vdW-DF2 relaxed the crystal, with its cell and in its starting symmetry unless a mode at Γ proved clearly unstable, and the free molecule. r²SCAN-D4, r²SCAN+rVV10 and, in all but the dearest crystals, PBE0-D4 are single points on those structures. The compound is taken to stay this crystal and to evaporate whole: melting, other crystal forms, the loss of a ligand and decomposition weren't calculated, so a value doesn't show that it can be sublimed. Each molecule is in a cube that keeps it over 9 Å from its images, with a dipole correction. The crystal's k-mesh is 2×2×1 for its energies, in a primitive cell of 8.8×9.6×16.7 Å, and repeats over at least 10.5 Å for its relaxation. PBE0's exact exchange is cut off at 7 Å in both phases. No larger or smaller molecule was tried in the vapour. Its vibrations weren't calculated, so it has no vapour pressure, and the crystal's stability is untested.", "known_errors": ["In a check against measurements, rev-vdW-DF2 met our marks for enthalpies and temperatures, but missed our mark for changes between like compounds. They're mostly halides, carbonyls, cyclopentadienyls and β-diketonates, with no amide or alkoxide. Some vibrations, single points and gases' shapes were redone after its first scores.", "On 69 measured crystals the enthalpy's mean error was 13% in rev-vdW-DF2, 13% in r²SCAN-D4, 19% in r²SCAN+rVV10 and 11% in PBE0-D4, with biases of +8%, +3%, +17% and +3%. Part of that is the measurements', as two of one compound differ by 13% on average, in the 39 that have several. In rev-vdW-DF2 the change between 92 like pairs was off by 14 kJ/mol (81% of its mean size), with the right sign in 40 of the 53 changes of 10 kJ/mol or more.", "On 29, the kelvins at which a measured pressure is reached were off by 8%, 12%, 8% and 12%, in that order of methods, and the pressures by a mean 1.0, 1.6, 1.0 and 1.7 powers of ten. For the 16 metal-organics, hypothetical packings included, log10 of the calculated pressure over the measured one averaged +1.2, +1.9, +0.1 and +2.4, and 9 M(acac)3's entropies of sublimation were 12 to 20% too high, which r²SCAN+rVV10's high enthalpies offset.", "Hypothetical packings were off by 24% in 25 enthalpies and 15% in 6 temperatures, in rev-vdW-DF2. The worst temperature, ZrBr4's, was off by -44%.", "A second DFT program, our DFT code, repeated 44 early crystals' static energies on the same structures. It differed by a mean 1.5% in r²SCAN+rVV10, but was always lower in rev-vdW-DF2: by 4 to 7% for compounds with carbon, and by up to 18% for halides.", "In small crystals, 680 eV (six tested) or finer grids (five) moved the static energies by 0.6% at most. Another 3 Å on the least vacuum and the mesh's least repeat (eleven) moved them by up to 0.3%, or 2% in SbI3. A larger cell for the vibrations moved six crystals' entropies by up to 1.6%, and their lowest optical modes by up to 7%, but in 39 whose first cell had forces of over 0.04 eV/Å it moved the entropy by up to 6%, and in 17 of those a low mode by 10 to 58%. ", "For a random 30 early molecules of over 35 atoms, a longer search of the gas's shapes, from another seed, gained at most 0.6 kJ/mol (0.3% of the static energy). "], "spin": {"net_unpaired_electrons": "0", "about": "No other spin of the crystal's own molecule was calculated."}, "sublimation": [{"change": "Ti(C16H34N2O2)(OiPr)2, crystal → Ti(C16H34N2O2)(OiPr)2, gas", "static_energy_kJ_per_mol": {"rev-vdW-DF2": 138.2, "r²SCAN-D4": 119.8, "r²SCAN+rVV10": 143.3, "PBE0-D4": 111.7, "range": "31.6 kJ/mol, 25% of their mean size"}, "enthalpy_at_298_K_kJ_per_mol_guessed_as_2RT_less": {"rev-vdW-DF2": 133.2, "r²SCAN-D4": 114.8, "r²SCAN+rVV10": 138.3, "PBE0-D4": 106.8, "range": "31.5 kJ/mol, 26% of their mean size"}}], "parts_of_the_first_static_energy_kJ_per_mol": {"parting_the_rigid_molecules_in_rev-vdW-DF2": 143.9, "their_relaxing_in_the_gas_in_rev-vdW-DF2": -5.7, "the_D4_term_of_r²SCAN-D4": 86.2, "the_D4_term_of_PBE0-D4": 131.2}, "in_rev-vdW-DF2": {"mean_bonds_Å": {"measured": {"Ti–O": 1.869, "Ti–N": 2.319}, "relaxed_crystal": {"Ti–O": 1.889, "Ti–N": 2.343}, "gas": {"Ti–O": 1.882, "Ti–N": 2.359}}, "crystal": {"density_g_per_cm3": 1.169, "short_contacts_between_molecules_Å": {"H···H": 2.19, "C···H": 2.78, "O···H": 2.76}, "space_group": "P-1", "hall_symbol": "-P 1", "cell_Å_and_degrees": [8.793, 9.647, 16.704, 92.759, 98.302, 112.69], "fractional_sites": "Ti 0.6210 0.3153 0.2531; O 0.4561 0.2629 0.3176; O 0.6170 0.4803 0.2019; O 0.5013 0.1827 0.1548; O 0.7903 0.4242 0.3456; N 0.6484 0.0859 0.2720; N 0.8773 0.3512 0.2140; C 0.3972 0.4627 0.3797; C 0.3354 0.2144 0.4394; C 0.6381 0.6612 0.1060; C 0.3573 0.4686 0.1257; C 0.1984 0.7772 0.0933; C 0.2334 0.0101 0.0245; C 0.1458 0.9899 0.1608; C 0.1975 0.7693 0.3791; C 0.9043 0.7559 0.3379; C 0.9881 0.6773 0.4712; C 0.4519 0.3324 0.3939; C 0.5413 0.5007 0.1251; C 0.4426 0.0243 0.1457; C 0.9592 0.5141 0.3439; C 0.2536 0.9494 0.1069; C 0.0116 0.6799 0.3820; C 0.6747 0.0613 0.3584; C 0.8708 0.3475 0.1253; C 0.4840 0.9742 0.2291; C 0.9881 0.5034 0.2554; C 0.7872 0.0808 0.2324; C 0.9320 0.2346 0.2469; H 0.4841 0.5465 0.3473; H 0.3927 0.5192 0.4377; H 0.2713 0.4192 0.3419; H 0.2083 0.1612 0.4025; H 0.3270 0.2662 0.4980; H 0.3815 0.1251 0.4520; H 0.6382 0.7437 0.1541; H 0.5814 0.6824 0.0471; H 0.7696 0.6810 0.1036; H 0.2922 0.3522 0.1397; H 0.2948 0.4822 0.0661; H 0.3473 0.5474 0.1728; H 0.0682 0.7231 0.0599; H 0.2031 0.7279 0.1513; H 0.2789 0.7464 0.0573; H 0.2603 0.1317 0.0330; H 0.3212 0.9955 0.9871; H 0.1048 0.9495 0.9904; H 0.1983 0.1128 0.1787; H 0.0164 0.9540 0.1275; H 0.1395 0.9344 0.2170; H 0.2400 0.8848 0.4100; H 0.2204 0.7792 0.3161; H 0.2760 0.7150 0.4099; H 0.7703 0.6897 0.3375; H 0.9206 0.7683 0.2741; H 0.9401 0.8701 0.3695; H 0.8592 0.6018 0.4758; H 0.0759 0.6384 0.5076; H 0.0109 0.7920 0.4979; H 0.5810 0.3786 0.4300; H 0.5469 0.4178 0.0782; H 0.5078 0.9877 0.1015; H 0.0404 0.4696 0.3825; H 0.5762 0.0760 0.3870; H 0.7960 0.1457 0.3898; H 0.6711 0.9462 0.3647; H 0.8284 0.4345 0.1033; H 0.7799 0.2372 0.0948; H 0.9953 0.3692 0.1093; H 0.3922 0.9763 0.2670; H 0.4835 0.8589 0.2242; H 0.9519 0.5845 0.2218; H 0.1209 0.5271 0.2524; H 0.7405 0.0477 0.1668; H 0.8292 0.9936 0.2558; H 0.9776 0.2668 0.3127; H 0.0379 0.2309 0.2194"}, "gas": {"Ti(C16H34N2O2)(OiPr)2": {"search": "The learned potential OrbMol-v2 relaxed 40 shaken starts, with any groups turned, and no other isomer tried. DFT relaxed the shape that it has in the crystal's start, and the potential's lowest. They ended within 0.3 kJ/mol.", "ligand_atoms_at_bonding_distance": "Ti has 2 N and 4 O", "dipole_D": 4.37, "structure_Å": "Ti 0.071 -0.016 0.044; O 0.944 1.164 1.166; O 1.001 -1.612 0.053; O 0.847 0.497 -1.631; O -1.248 -0.405 1.380; N -1.243 1.762 -0.778; N -1.712 -1.081 -1.074; C 1.899 0.375 3.233; C 1.379 2.821 2.847; C 2.097 -3.622 -0.668; C 3.411 -1.599 0.094; C 2.900 2.611 -1.312; C 1.865 3.714 -3.325; C 2.844 1.416 -3.508; C -2.402 -1.517 3.785; C -3.352 -3.372 2.393; C -0.858 -3.081 2.591; C 0.959 1.379 2.570; C 2.156 -2.097 -0.618; C 0.703 1.735 -2.275; C -2.256 -1.377 1.302; C 2.082 2.383 -2.591; C -2.208 -2.354 2.512; C -1.948 2.479 0.295; C -1.282 -1.735 -2.319; C -0.218 2.621 -1.412; C -2.143 -2.077 -0.068; C -2.188 1.233 -1.785; C -2.780 -0.088 -1.328; H 1.586 -0.653 2.998; H 1.898 0.502 4.328; H 2.927 0.517 2.863; H 1.381 3.028 3.929; H 0.692 3.531 2.362; H 2.393 3.001 2.453; H 2.087 -4.033 0.354; H 2.970 -4.031 -1.202; H 1.187 -3.964 -1.184; H 3.439 -1.984 1.127; H 3.415 -0.500 0.136; H 4.319 -1.935 -0.432; H 2.462 3.391 -0.670; H 3.922 2.932 -1.573; H 2.961 1.687 -0.719; H 1.236 3.580 -4.221; H 1.386 4.468 -2.679; H 2.831 4.129 -3.654; H 2.281 1.226 -4.437; H 3.824 1.837 -3.784; H 3.006 0.452 -3.004; H -3.363 -0.976 3.759; H -1.596 -0.777 3.887; H -2.400 -2.165 4.676; H -3.215 -4.046 1.532; H -4.327 -2.867 2.284; H -3.399 -3.998 3.298; H -0.718 -3.793 1.763; H -0.027 -2.363 2.558; H -0.795 -3.652 3.532; H -0.069 1.211 2.955; H 2.149 -1.690 -1.651; H 0.223 1.579 -3.272; H -3.255 -0.880 1.372; H -2.653 1.803 0.797; H -2.494 3.358 -0.103; H -1.214 2.811 1.040; H -0.459 -2.425 -2.089; H -0.901 -0.984 -3.024; H -2.115 -2.296 -2.786; H 0.359 3.074 -0.593; H -0.694 3.429 -2.004; H -1.356 -2.844 -0.032; H -3.096 -2.555 -0.371; H -1.643 1.089 -2.728; H -2.996 1.966 -1.984; H -3.341 0.060 -0.396; H -3.495 -0.470 -2.084"}}}, "run_times": ["r²SCAN single point on a molecule, to choose its spin, in VASP (77 atoms): 75 s on 32 vCPUs (AMD EPYC).", "rev-vdW-DF2 relaxation of a crystal and its cell in VASP (154 atoms): 1,518 s on 16 vCPUs (Intel Xeon).", "single points on a crystal, up to r²SCAN+rVV10, in VASP (154 atoms): 664 s on 16 vCPUs (AMD EPYC).", "single points on a crystal, up to PBE0, in VASP (154 atoms): 3,658 s on 16 vCPUs (AMD EPYC).", "rev-vdW-DF2 single point on a molecule in its crystal's shape, in VASP (77 atoms): 173 s on 32 vCPUs (AMD EPYC).", "a search of a molecule's shapes, with the learned potential OrbMol-v2 (77 atoms): 273 s on 8 vCPUs (Intel Xeon).", "rev-vdW-DF2 relaxation of a molecule in VASP, 2 runs (77 atoms): 732 to 773 s each on 32 vCPUs (AMD EPYC).", "single points on a molecule, up to r²SCAN+rVV10, in VASP (77 atoms): 600 s on 32 vCPUs (AMD EPYC).", "single points on a molecule, up to PBE0, in VASP (77 atoms): 510 s on 32 vCPUs (AMD EPYC)."]}